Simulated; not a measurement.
{"formula": "ErPt2Si2", "space_group": "P4/nmm", "property": "vacancy", "of": {"defect": "Er vacancy", "charge": 0}, "method": {"name": "r²SCAN supercell, relaxed in a fixed cell", "program": "our DFT code", "known_error": "In 25 pure metals the vacancy's energy was 0.3 eV from the measured one on average and up to 1.1 eV off; no alloy or metallic compound was checked, and of magnetic compounds only two oxides, whose O vacancies were 0.3 and 0.9 eV too high."}, "notes": ["It is in a supercell of 80 atoms that repeats every 11.7 Å.", "The 4f electrons of Er are held in the core, so their moments are left out, and their number can't change beside a vacancy.", "In the compound the chemical potential of Er is at most its element's, and wherever it is lower, the vacancy costs less by as much.", "The values leave out spin–orbit coupling.", "The remaining notes are on the crystal's structure and ground state.", "Er is calculated as trivalent, with its 4f electrons held in the core, so their moment and levels are left out. Its PAW file is pslibrary's, regenerated with an added f projector that was set by agreement with VASP.", "The ground state's values with spin–orbit coupling are our DFT code's without it, plus the changes that VASP finds in r²SCAN, since our DFT code can't add it with our PAW files that hold 4f electrons in the core."], "values": {"formation_energy_with_its_atom_put_in_its_element_eV": 4.27, "the_same_with_no_atom_moved_eV": 4.34, "element_as": "hcp Er (space group P6_3/mmc; taken without spin, though weak 5d moments would lower that metal by about 20 meV per atom in r²SCAN with 4f frozen)", "change_of_net_moment_without_4f_moments_muB": 0.0}, "structure": {"origin_choice": 2, "cell": {"a": 4.136, "c": 9.886}, "sites": [["Er", "2c", 0.25, 0.25, 0.2516], ["Pt", "2a", 0.75, 0.25, 0], ["Pt", "2c", 0.25, 0.25, 0.6258], ["Si", "2b", 0.75, 0.25, 0.5], ["Si", "2c", 0.25, 0.25, 0.865]], "relaxed_in": "r²SCAN", "starting_structure": "a calculated one from the Materials Project"}, "ground_state": {"method": "r²SCAN", "program": "our DFT code", "energy_above_hull_meV_per_atom": 0, "magnetic_order_without_4f_moments": "none"}, "notes_on_the_results": {"notes": ["Relaxing moves the nearest atoms: 8 Si by 0.03 Å inwards on average; 9 Pt by 0.02 Å outwards.", "A learned potential (PET-OMat) gave DFT its first guess, and found no other low minimum by pushing the atoms around this vacancy."]}, "run_times": {"this_property": ["The learned potential PET-OMat, relaxations of a supercell with a vacancy (79 atoms, 1 defect position): 43 s on 16 vCPUs (AMD EPYC).", "Our DFT code, r²SCAN relaxation in a fixed cell, 2 runs (16 k-points): 39 s (79 atoms, 5 steps) and 47 s (80 atoms, 4 steps) on 16 vCPUs (AMD EPYC).", "Our DFT code, r²SCAN single point, 4 runs (79 atoms): from 28 s (16 k-points) to 2.0 min (5×5×5 k-mesh) on 16 vCPUs (AMD EPYC), summing to 5.0 min.", "Our DFT code, r²SCAN single point, 2 runs (10 atoms): 10 s (128 k-points) and 28 s (1,000 k-points) on 4 vCPUs (AMD EPYC).", "Together these used 1.9 vCPU-hours.", "Its runs, timed or not, include those on the perfect crystal, but not any shared ones behind its element's energy."]}}